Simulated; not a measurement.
{"formula": "Sc2HfFe", "space_group": "Pnma", "property": "altermagnetism and spin splitting", "method": {"name": "r²SCAN", "program": "dft", "known_error": "Its classing of a given order agreed with a second analysis for all 137 antiferromagnets in our tests, so it is as sure as the calculated order and structure."}, "notes": ["The values leave out spin–orbit coupling.", "The remaining notes are on the crystal's structure and ground state.", "r²SCAN puts the magnetic metals Cr, Fe and Co too low in energy beside many of their compounds, so one that has been made can seem unstable, most of all where that element is among its competing phases.", "r²SCAN can give a metal moments that are too large, or that the real one lacks, and can choose the wrong order."], "values": {"is_altermagnet": false, "largest_spin_moment_within_a_sphere_μB": 1.59, "best_other_order_less_best_altermagnet_meV_per_magnetic_atom": -24}, "structure": {"cell": {"a": 6.534, "b": 8.432, "c": 5.866}, "sites": [["Sc", "8d", 0.1813, 0.0589, 0.176], ["Hf", "4c", 0.0408, 0.25, 0.6151], ["Fe", "4c", 0.3924, 0.25, 0.4764]], "relaxed_in": "r²SCAN", "starting_structure": "a guess, made by putting other elements into a known structure and scaling its cell"}, "ground_state": {"method": "r²SCAN", "program": "dft", "energy_above_hull_meV_per_atom": 162, "magnetic_order": "antiferromagnetic"}, "notes_on_the_results": {"notes": ["In the calculated order, spins are opposed in all of the Fe–Fe pairs at 4.21 Å and in all at 4.45 Å. The real crystal's pattern can be another.", "It isn't an altermagnet, since an inversion takes one spin's atoms to the other's, which makes the two spins' bands the same at every k-point. Of the orders that were searched, the best altermagnet lies 24 meV per Fe higher. That compares the best order of each sort on the structure and k-points of the search's rougher runs, and so leaves out what each gains by relaxing."]}}